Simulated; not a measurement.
{"material": "amorphous Al₅₁Si₃₇P₁₂ oxide", "nominal_atomic_percent": {"Al": 18.18, "O": 64.35, "P": 4.28, "Si": 13.19}, "how_its_cells_were_made": "The learned potential PET-MAD-S 1.6 cooled 6 melts of about 98 atoms (starting temperature 3700 to 4500 K) at 82 to 99 K/ps, with its pressure corrected to DFT's, to 45% of their starting temperature, and then to 300 K in a few ps. VASP, in r²SCAN+rVV10 without spin, then relaxed each glass's atoms and volume at 0 K. Springs kept the hot anions from pairing. So fast a quench leaves more disorder than a real glass has, and the composition may really crystallise or unmix.", "cells": 6, "density": {"method": "The volume that VASP's r²SCAN+rVV10 gave after the learned potential's quench.", "known_error": "It was 4% from the measured density (root mean square) in 45 oxide glasses and dense films.", "g_per_cm3": 2.61}, "thermal_conductivity": {"method": "Calculated by the harmonic theory of Allen and Feldman, in r²SCAN+rVV10 without spin, by our plane-wave PAW DFT code. That relaxed each cell's atoms again at its volume, to 0.003 eV/Å, and found its force constants by perturbation theory, at 500 eV and Γ. They were interpolated to 4×4×4 wavevectors, with the long-ranged forces of the Born charges. A mode's diffusivity sums its couplings to the others by the heat flux, and we gave that sum's delta function a Gaussian's standard deviation of 1.5 to 1.6 meV, which is four spacings of the lower half of the modes. The modes have Bose–Einstein statistics, and the structure is frozen at every temperature. Anharmonicity, the long free paths of sound waves, any electrons' heat and a film's interfaces are left out.", "known_error": "It usually reads low, and it failed its check on films. For about 55 bulk oxide glasses at room temperature, it gave a median 0.8 of the measured value, and 0.65 to 1.1 for eight in ten. About a quarter of those were measured as diffusivities, which we multiplied by our own heat capacities. For 19 oxide and nitride films the median was 0.8 too, but that range was 0.5 to 1.6, and it predicted the changes between one laboratory's films no better than assuming none. In–Zn and In–Ga–Zn oxides read 0.45 to 0.75, and no oxide of Hf or Zr could be checked. Other temperatures are nearly unchecked, and the cold values can be much lower still, as Si₃N₄'s was at 100 K.", "numerical_tests": "In tests on three to fourteen oxide cells each, other k-points, a higher cutoff or HSE06 moved the value at 300 K by under 2%. Twice the atoms moved Al₂O₃'s by 2%, and SiO₂'s by −1 ± 8%. VASP's force constants, with our own sum, agreed within 3% in two cells.", "cautions": ["Some of these results are doubtful; see the notes after them."], "at_300_k_w_per_m_k": 0.984, "its_standard_error_over_the_cells": 0.03, "by_cell_at_300_k_w_per_m_k": {"1": 0.968, "2": 1.11, "3": 0.999, "4": 1.01, "5": 0.939, "6": 0.879}, "thermal_diffusivity_at_300_k_mm2_per_s": 0.498, "by_temperature_w_per_m_k": {"100 K": 0.456, "150 K": 0.655, "200 K": 0.8, "250 K": 0.905, "300 K": 0.984, "400 K": 1.09, "500 K": 1.16, "600 K": 1.2}, "notes_on_the_results": {"cautions": ["In cell 5, some interpolated modes away from Γ are imaginary, and are left out."]}}, "minimum_thermal_conductivity": {"method": "Cahill and Pohl's formula, for comparison, with the speeds of sound from Voigt's averages of VASP's r²SCAN+rVV10 elastic constants. For those a learned potential proposed how the ions follow a strain.", "known_error": "For about 75 oxides and nitrides, the value at 300 K was a median 1.0 times the measured one, and 0.7 to 1.6 for eight in ten. Such cells' Young's moduli average about a fifth under the measured ones, so the speeds are probably a tenth low.", "longitudinal_and_transverse_speeds_km_per_s": [6.46, 3.73], "at_300_k_w_per_m_k": 1.2, "at_high_temperature_w_per_m_k": 1.4}, "thermodynamics": {"method": "Our harmonic sums over the same r²SCAN+rVV10 modes of our DFT code, at constant volume.", "known_error": "They weren't checked against measurements. They leave out anharmonicity, expansion, the glass transition and the configurational entropy.", "heat_capacity_j_per_g_k": {"100 K": 0.257, "150 K": 0.415, "200 K": 0.55, "250 K": 0.663, "300 K": 0.756, "400 K": 0.894, "500 K": 0.985, "600 K": 1.05}, "vibrational_entropy_at_300_k_j_per_k_and_mole_of_atoms": 14.0, "zero_point_energy_mev_per_atom": 99.1}, "vibrations": {"method": "Our sums over the same harmonic r²SCAN+rVV10 modes and Allen–Feldman diffusivities of our DFT code, with the cells pooled. A participation ratio is 1 where all atoms share a mode's energy equally.", "known_error": "They weren't checked against measurements. In four cells of various glasses, VASP's wavenumbers agreed within about 5 cm⁻¹ (root mean square). So small a cell describes the lowest band poorly, and overstates a localised mode's participation ratio.", "columns": ["per cent of the modes", "their mean diffusivity in mm²/s", "per cent of the conductivity at 300 K", "their mean participation ratio at Γ", "per cent of the infrared intensity at Γ, by the Born charges of every cell"], "by_wavenumber_per_cm": {"0 to 100": [4.8, 0.935, 14.4, 0.46, 0.2], "100 to 200": [12.2, 0.699, 26.7, 0.51, 0.9], "200 to 300": [12.8, 0.567, 21.1, 0.47, 2.6], "300 to 400": [13.1, 0.459, 15.7, 0.46, 6.5], "400 to 500": [11.3, 0.354, 9.1, 0.46, 9.6], "500 to 600": [8.1, 0.307, 4.7, 0.37, 6.8], "600 to 700": [7.9, 0.316, 3.8, 0.33, 9.7], "700 to 800": [8.1, 0.233, 2.3, 0.3, 9.6], "800 to 900": [4.4, 0.167, 0.7, 0.16, 8.5], "900 to 1000": [2.9, 0.088, 0.2, 0.08, 7.7], "1000 to 1100": [6.4, 0.147, 0.5, 0.14, 19.0], "1100 to 1200": [6.2, 0.226, 0.6, 0.15, 14.8], "1200 to 1300": [1.9, 0.279, 0.2, 0.1, 3.9]}}, "dielectric_response": {"method": "Perturbation theory in r²SCAN+rVV10 by our DFT code, on a shifted 2×2×2 mesh, with the ions' part from the harmonic modes at Γ. One soft mode can dominate that part in a cell, so these are medians over every cell.", "known_error": "These weren't themselves checked against measurements. In 356 oxide cells both constants were a median 2% above those of a method in VASP, whose static constant erred by about 25% against measured oxides. That one was 1.6 to 1.8 times too high for five of nine films with much La or Zr, and only 0.4 to 0.6 of the four highest measured constants, those of Nb₂O₅, SrTa₂O₆, LaLuO₃ and a bismuth borate.", "electronic_dielectric_constant": 2.41, "static_dielectric_constant": 5.53, "mean_born_charges_e": {"Al": 2.74, "O": -1.66, "P": 3.55, "Si": 3.19}}, "run_times": ["r²SCAN+rVV10 relaxation, perturbation theory with a field and Allen–Feldman sums in our DFT code, 6 runs (98 to 99 atoms): 353 to 415 s each on 16 vCPUs (AMD EPYC)."]}